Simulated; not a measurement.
{"formula": "Sr5YSe6", "space_group": "C2/m", "property": "electric field gradients and quadrupole couplings", "method": {"name": "r²SCAN+rVV10", "program": "dft", "known_error": "In our tests on 74 crystals, 83 quadrupole couplings of various elements lay typically 10% from the measured ones, and within 25% four times in five, though small ones can be far off."}, "notes": ["The gradients are for atoms at rest. Vzz is the tensor's principal value of largest size. A coupling is the size of eQVzz/h, for the isotope's tabulated quadrupole moment Q (Stone, IAEA, INDC(NDS)-0833, 2021). A site's number counts its element's sites in the structure's order."], "caution": "Some of these results are doubtful; see the notes after them.", "structure": {"cell": {"a": 7.519, "b": 13.007, "c": 7.511, "beta": 109.51}, "sites": [["Sr", "2a", 0, 0, 0], ["Sr", "4g", 0, 0.3302, 0], ["Sr", "4h", 0, 0.166, 0.5], ["Y", "2d", 0, 0.5, 0.5], ["Se", "4i", 0.2624, 0, 0.7423], ["Se", "8j", 0.2399, 0.3403, 0.7409]], "relaxed_in": "r²SCAN+rVV10", "starting_structure": "a calculated one from the Alexandria database"}, "values": {"sites": {"Sr1": {"Vzz_1e21_V_per_m2": 3.41, "asymmetry": 0.46, "Vzz_axis": "towards a neighbouring Se", "isotope": "87Sr", "quadrupole_coupling_size_MHz": 25.1, "highest_NQR_line_MHz": 4.11}, "Sr2": {"Vzz_1e21_V_per_m2": -1.7, "asymmetry": 0.13, "Vzz_axis": "towards a neighbouring Se", "isotope": "87Sr", "quadrupole_coupling_size_MHz": 12.5, "highest_NQR_line_MHz": 2.08}, "Sr3": {"Vzz_1e21_V_per_m2": 0.73, "asymmetry": 0.03, "Vzz_axis": "at 53° to its shortest bond (to Se)", "isotope": "87Sr", "quadrupole_coupling_size_MHz": 5.38, "highest_NQR_line_MHz": 0.897}, "Y": {"Vzz_1e21_V_per_m2": 0.11, "asymmetry": 0.56}, "Se1": {"Vzz_1e21_V_per_m2": 3.85, "asymmetry": 0.4}, "Se2": {"Vzz_1e21_V_per_m2": 3.78, "asymmetry": 0.23}}}, "ground_state": {"method": "r²SCAN+rVV10", "program": "dft", "energy_above_hull_meV_per_atom": 24, "magnetic_order": "none"}, "notes_on_the_results": {"notes": ["At Y, Se1 and Se2, a coarser mesh of k-points may change the gradient by up to a quarter, or by 0.04 × 10²¹ V/m² where it is small.", "The remaining notes are on the crystal's structure and ground state.", "The ground state's Fermi level lies about 0.7 eV above a gap of about 2.3 eV, with 1 electron between them for every 12 atoms."]}, "run_times": {"this_property": ["r²SCAN+rVV10 single point with electric field gradients, 2 runs (12 atoms): 18 s (294 k-points) and 27 s (576 k-points) on 16 vCPUs (AMD EPYC)."]}}